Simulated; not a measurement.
{"title": "H* + H* → H₂(g), at neighbouring atoms of two dimers in one row (Si–H and Si–H) on H-covered Si(001)-2×1, with one Sn atom in the nearest like top site that isn't bonded to the site", "sort": "recombinative desorption", "process": "epitaxy on Si from the vapour, or its doping, pretreatment or contamination", "equation": "H* + H* → H₂(g)", "surface": "H-covered Si(001)-2×1, with one Sn atom in the nearest like top site that isn't bonded to the site: rows of dimers, eight to a cell. Each dangling bond bears H. The site is neighbouring atoms of two dimers in one row (Si and Si), which each bear H. In the equation, * marks a group on the surface.", "series": [{"series": "recombinative desorption, as a guest atom changes (reaction: H* + H* → H₂(g); crystal: Si; face: (001)-2×1; cover of the other sites: H; at neighbouring atoms of two dimers in one row (Si–H and Si–H))", "what_changes": "a guest atom", "here": "with one Sn atom in the nearest like top site that isn't bonded to the site"}, {"series": "recombinative desorption, as the site changes (reaction: H* + H* → H₂(g); crystal: Si; face: (001)-2×1; cover of the other sites: H; a guest atom: with one Sn atom in the nearest like top site that isn't bonded to the site)", "what_changes": "the site", "here": "at neighbouring atoms of two dimers in one row (Si–H and Si–H)"}, {"series": "recombinative desorption, as the cover of the other sites changes (reaction: H* + H* → H₂(g); crystal: Si; face: (001)-2×1; a guest atom: with one Sn atom in the nearest like top site that isn't bonded to the site; at neighbouring atoms of two dimers in one row (Si–H and Si–H))", "what_changes": "the cover of the other sites", "here": "H"}, {"series": "recombinative desorption, as the reaction changes (crystal: Si; face: (001)-2×1; cover of the other sites: H; site: neighbouring atoms of two dimers in one row; a guest atom: with one Sn atom in the nearest like top site that isn't bonded to the site)", "what_changes": "the reaction", "here": "H* + H* → H₂(g), at neighbouring atoms of two dimers in one row (Si–H and Si–H)"}], "method": {"slab": "The slab has 7 atomic layers, and was built at the bulk's r²SCAN+rVV10 lattice constants. Its lowest two layers are held, as is the underside's ending of H. The top's reconstruction and cover were chosen, and weren't tested against others. For this record DFT relaxed all but the 64 held atoms of the slab's 160 (SnSi₁₁₁H₄₈), in a periodic cell of 15.37 by 15.37 Å at 90° (2.36 nm²) that is 25 Å high.", "dft": "Plane-wave PAW DFT in our DFT code, with a cutoff of 510 eV (around which the plane waves fade out), the single k-point (0.25, 0.25), Gaussian smearing of 0.02 eV and a dipole correction. Each gas is one molecule in a box, at the same cutoff. Structures were converged on r²SCAN+rVV10's own forces, to 0.03 eV/Å unless a doubt says otherwise, by our optimiser, in which a learned potential only chooses the next point. Each energy is then a single point with a search for lower electronic states, magnetic ones included. The values in HSE06-D3(BJ), rev-vdW-DF2, RPBE and ωB97M-V are such single points on r²SCAN+rVV10's structures, and not those methods' own minima or saddles. RPBE has no dispersion term, so can put a state that dispersion binds, as it does a large adsorbed molecule, far too high.", "search": "Paths were searched with the potential PET-MAD (PET-MAD-S 1.6, learned from r²SCAN without spin), with D3(BJ) added. From 1 choice of reacting atoms it relaxed 97 poses with the bonds half made, tried to climb from 3 of them to saddles, and drove the bonds from 10 other starts, and found 11 paths, repeats included. One of the lowest paths was then tried in DFT. Each saddle has a negative curvature in DFT, and was followed down on both sides. A lower path, or another reaction altogether, may exist.", "zero_point_terms": "They are harmonic, from the vibrations of 11 atoms at and around the reacting bonds, with all the others held. Each is for r²SCAN+rVV10's own states, and needn't suit a method whose value is between others."}, "known_errors": ["This sort of step missed our check against measurements. Against 6 measured barriers to the desorption of H₂ from Si, Ge and diamond, and of HCl and HBr from Ge, with zero-point terms added and the lowest of our mechanisms for each, r²SCAN+rVV10 was off by 0.33 eV on average (15% of their mean size), and too high in 4. On the same structures the error was 0.34 eV (15%) in HSE06-D3(BJ), 0.43 eV (19%) in rev-vdW-DF2, 0.49 eV (21%) in RPBE. Of 8 differences over 0.3 eV between those cases, r²SCAN+rVV10 had the right sign in 8, and was off by 0.63 eV (39%) on average. Most of the references rest on desorption peaks with an assumed prefactor, and are uncertain by about 15%. The largest misses, on diamond, are each for one mechanism. ", "In 94 random steps of this kind, a second search with two to four times the tries found a path more than 0.1 eV lower, or one with no barrier, in 6, where barriers averaged 1.0 eV. Six slower ones hadn't ended, and neither search can find a mechanism that wasn't among its routes.", "On our structures, mostly of non-metals, VASP's single points repeated 133 of r²SCAN+rVV10's barriers to 0.008 eV on average (1% of their mean size), and 159 reaction energies to 0.012 eV (1%). A finer k-mesh moved such values by under 0.01 eV on average (under 1%), and by 0.17 eV at most.", "Energies are electronic ones, extrapolated to no smearing, with no zero-point, thermal or entropy terms and no spin–orbit coupling. They hold for this slab and coverage, and the slab's size wasn't varied for this case."], "reacting_bonds": {"site_and_mechanism": "the two groups join and leave", "bonds_to_form": ["H159–H160"], "bonds_to_break": ["Si11–H159", "Si15–H160"]}, "outcome": "One saddle was found on the path.", "values": [{"quantity": "barrier", "definition": "The energy of the saddle less that of the surface before the step.", "eV": {"r²SCAN+rVV10": 2.33, "HSE06-D3(BJ)": 2.31, "rev-vdW-DF2": 2.08, "RPBE": 2.12, "ωB97M-V": 2.82}, "agreement": "The slab's 4 methods with dispersion span 0.74 eV, or 32% of r²SCAN+rVV10's value.", "zero_point_term_to_add_eV": {"r²SCAN+rVV10": -0.1}}, {"quantity": "reverse barrier", "definition": "The energy of the saddle less that of the path's end.", "eV": {"r²SCAN+rVV10": 0.06, "HSE06-D3(BJ)": 0.05, "rev-vdW-DF2": -0.08, "RPBE": 0.01, "ωB97M-V": 0.16}, "agreement": "The slab's 4 methods with dispersion disagree on the sign, and span 0.24 eV.", "zero_point_term_to_add_eV": {"r²SCAN+rVV10": 0.02}}, {"quantity": "largest rise", "definition": "Each method's own largest rise from one state to a later one, between the reactants and the products, among the states that it calculated. In r²SCAN+rVV10 it's from the surface before the step to the saddle.", "eV": {"r²SCAN+rVV10": 2.33, "HSE06-D3(BJ)": 2.33, "rev-vdW-DF2": 2.24, "RPBE": 2.12, "ωB97M-V": 2.82}, "agreement": "The slab's 4 methods with dispersion span 0.58 eV, or 25% of r²SCAN+rVV10's value.", "zero_point_term_to_add_eV": {"r²SCAN+rVV10": -0.1}}, {"quantity": "reaction energy", "definition": "The energy of the products apart less that of the surface before the step. It's negative where the step releases energy. The surface after is the lowest of 3 relaxed forms.", "eV": {"r²SCAN+rVV10": 2.31, "HSE06-D3(BJ)": 2.33, "rev-vdW-DF2": 2.24, "RPBE": 2.09, "ωB97M-V": 2.72}, "agreement": "The slab's 4 methods with dispersion agree on the sign, and span 0.48 eV, or 21% of r²SCAN+rVV10's value. RPBE, without dispersion, has the same sign as r²SCAN+rVV10.", "zero_point_term_to_add_eV": {"r²SCAN+rVV10": -0.16}}, {"quantity": "reaction energy before anything leaves", "definition": "The energy of the path's end less that of the surface before the step.", "eV": {"r²SCAN+rVV10": 2.27, "HSE06-D3(BJ)": 2.26, "rev-vdW-DF2": 2.16, "RPBE": 2.11, "ωB97M-V": 2.67}, "agreement": "The slab's 4 methods with dispersion agree on the sign, and span 0.51 eV, or 22% of r²SCAN+rVV10's value. RPBE, without dispersion, has the same sign as r²SCAN+rVV10.", "zero_point_term_to_add_eV": {"r²SCAN+rVV10": -0.12}}, {"quantity": "desorption energy of what leaves", "definition": "The energy of the products apart less that of the path's end. It includes the surface's relaxation afterwards, and no barrier to it was searched for.", "eV": {"r²SCAN+rVV10": 0.04, "HSE06-D3(BJ)": 0.08, "rev-vdW-DF2": 0.08, "RPBE": -0.02, "ωB97M-V": 0.05}, "agreement": "The slab's 4 methods with dispersion agree on the sign, and span 0.04 eV.", "zero_point_term_to_add_eV": {"r²SCAN+rVV10": -0.04}}], "rate_constants": {"about": "log₁₀ of rates in s⁻¹ over one saddle at one site, by harmonic transition-state theory. Each takes its method's energies, and r²SCAN+rVV10's quantum vibrations of the atoms that the zero-point terms cover, with those under 50 cm⁻¹ raised to that. The spread is that of the methods with dispersion. It isn't the whole error, since tunnelling, other paths, anharmonic motion and the other atoms' entropy are left out. None is given where a barrier is too low for the theory, or from a molecule that the method binds by under 3kT. They haven't been checked against measurements, and aren't rates of growth or etching.", "tables": [{"of": "From the surface before the step over the saddle.", "rates": [{"celsius": 400, "log10_per_second": {"r²SCAN+rVV10": -3.0, "HSE06-D3(BJ)": -2.8, "rev-vdW-DF2": -1.1, "RPBE": -1.4, "ωB97M-V": -6.7}, "spread_in_decades": 5.6}, {"celsius": 600, "log10_per_second": {"r²SCAN+rVV10": 1.0, "HSE06-D3(BJ)": 1.1, "rev-vdW-DF2": 2.4, "RPBE": 2.2, "ωB97M-V": -1.9}, "spread_in_decades": 4.3}, {"celsius": 800, "log10_per_second": {"r²SCAN+rVV10": 3.4, "HSE06-D3(BJ)": 3.6, "rev-vdW-DF2": 4.6, "RPBE": 4.4, "ωB97M-V": 1.1}, "spread_in_decades": 3.5}, {"celsius": 1000, "log10_per_second": {"r²SCAN+rVV10": 5.2, "HSE06-D3(BJ)": 5.2, "rev-vdW-DF2": 6.1, "RPBE": 6.0, "ωB97M-V": 3.2}, "spread_in_decades": 2.9}]}]}, "states": {"about": "All of these are r²SCAN+rVV10's, unless a key names another method. An atom's number is its place in the cell, and a bonded neighbour is any atom within about 1.3 times the sum of the covalent radii, which at a saddle can be a mere contact. Energies count from the surface before the step, with any arriving gas far away. An imaginary wavenumber is from DFT's curvature along a direction that the optimiser's model gave, so its size is a lower limit. Stiff vibrations are the harmonic ones above 1300 cm⁻¹, of the atoms around the reacting bonds alone. Bader's charges are left out where their basins were doubtful, and on a slab with covalent bonds between like atoms, where their signs can mislead. Löwdin's are on another scale, and are too positive by the electrons that their orbitals miss, as their mean shows. Atoms' moments are Hirshfeld's. A slab's gap and edges are those of the whole thin slab at its k-points, surface states and underside included, so they aren't the material's own. Those points omit Γ, so they can overstate even the slab's gap, and serve only to compare states. Where a molecule has no bound empty level, its LUMO is a state of its box. The dipole is the whole cell's, and is positive where its positive end is on top.", "in_order": [{"state": "the surface before the step", "is": "a minimum", "energy_eV": 0.0, "lengths_Å": {"H159–H160": 3.8, "Si11–H159": 1.49, "Si15–H160": 1.49}, "stiff_vibrations_per_cm": [2153, 2155, 2159, 2162], "bonded_neighbours_Å": {"Si11": "H159 1.49, Si27 2.34, Si23 2.34, Si12 2.41", "Si15": "H160 1.49, Si31 2.34, Si27 2.34, Si16 2.41", "H159": "Si11 1.49", "H160": "Si15 1.49"}, "loewdin_charges_e": {"Si11": 0.15, "Si15": 0.15, "H159": -0.04, "H160": -0.04, "mean of all atoms": 0.04}, "gap_eV": {"r²SCAN+rVV10": 1.99, "HSE06-D3(BJ)": 2.44}, "band_edges_from_the_vacuum_eV": {"r²SCAN+rVV10": {"highest_filled": -5.36, "lowest_empty": -3.37}, "HSE06-D3(BJ)": {"highest_filled": -5.61, "lowest_empty": -3.17}}, "dipole_e_Å": 0.21}, {"state": "the path's start", "is": "a minimum", "energy_eV": 0.0, "lengths_Å": {"H159–H160": 3.8, "Si11–H159": 1.49, "Si15–H160": 1.49}}, {"state": "the saddle", "is": "a saddle", "energy_eV": 2.33, "lengths_Å": {"H159–H160": 0.8, "Si11–H159": 2.29, "Si15–H160": 2.28}, "angles_deg": {"Si11–H159–H160": 129, "Si15–H160–H159": 130}, "imaginary_wavenumber_per_cm": 322, "stiff_vibrations_per_cm": [2155, 2157, 3195], "bonded_neighbours_Å": {"Si11": "Si27 2.31, Si23 2.34, Si12 2.41", "Si15": "Si27 2.31, Si31 2.34, Si16 2.40", "H159": "H160 0.80", "H160": "H159 0.80"}, "loewdin_charges_e": {"Si11": 0.03, "Si15": 0.02, "H159": 0.02, "H160": 0.02, "mean of all atoms": 0.04}, "moments_muB": {"cell": 0.0, "Si15": 0.3, "Si11": -0.3}, "gap_eV": {"r²SCAN+rVV10": 1.25, "HSE06-D3(BJ)": 1.58}, "dipole_e_Å": 0.19}, {"state": "the path's end", "is": "a minimum", "energy_eV": 2.27, "lengths_Å": {"H159–H160": 0.75, "Si11–H159": 3.11, "Si15–H160": 3.05}, "stiff_vibrations_per_cm": [2157, 2159, 4321], "bonded_neighbours_Å": {"Si11": "Si23 2.32, Si27 2.32, Si12 2.40", "Si15": "Si27 2.32, Si31 2.32, Si16 2.40", "H159": "H160 0.75", "H160": "H159 0.75"}, "loewdin_charges_e": {"Si11": 0.02, "Si15": 0.02, "H159": 0.03, "H160": 0.03, "mean of all atoms": 0.04}, "moments_muB": {"cell": 0.0, "Si15": 0.53, "Si11": -0.53}, "gap_eV": {"r²SCAN+rVV10": 1.23, "HSE06-D3(BJ)": 1.54}, "dipole_e_Å": 0.2}, {"state": "the surface after the step", "is": "a minimum", "stiff_vibrations_per_cm": [2157, 2160], "bonded_neighbours_Å": {"Si11": "Si23 2.32, Si27 2.32, Si12 2.40", "Si15": "Si27 2.32, Si31 2.32, Si16 2.40"}, "loewdin_charges_e": {"Si11": 0.03, "Si15": 0.03, "mean of all atoms": 0.04}, "moments_muB": {"cell": 0.0, "Si15": 0.57, "Si11": -0.56}, "gap_eV": {"r²SCAN+rVV10": 1.23, "HSE06-D3(BJ)": 1.54}, "band_edges_from_the_vacuum_eV": {"r²SCAN+rVV10": {"highest_filled": -5.11, "lowest_empty": -3.88}, "HSE06-D3(BJ)": {"highest_filled": -5.27, "lowest_empty": -3.74}}, "dipole_e_Å": 0.19}, {"state": "the leaving gas", "is": "a molecule of H₂", "lengths_Å": {"H159–H160": 0.74}, "stiff_vibrations_per_cm": [4424], "bonded_neighbours_Å": {"H159": "H160 0.74", "H160": "H159 0.74"}, "loewdin_charges_e": {"H159": 0.04, "H160": 0.04, "mean of all atoms": 0.04}, "homo_lumo_gap_eV": {"r²SCAN+rVV10": 10.91, "HSE06-D3(BJ)": 11.48}}]}, "structures": {"about": "Positions in Å of the reacting groups and the atoms that hold them, with the vacuum along +z. The slab is periodic in its plane, so two bonded atoms may be printed a cell apart. The minima and saddles are r²SCAN+rVV10's.", "the path's start": "Si11 8.41 7.74 14.98; Si12 10.82 7.70 14.99; Si15 8.41 11.53 14.98; Si16 10.82 11.53 14.99; Si23 7.77 5.85 13.77; Si27 7.80 9.64 13.76; Si31 7.80 13.43 13.76; H159 7.87 7.73 16.38; H160 7.87 11.53 16.37", "the saddle": "Si11 8.42 7.79 14.93; Si12 10.82 7.70 14.98; Si15 8.42 11.49 14.95; Si16 10.82 11.53 14.98; Si23 7.76 5.87 13.79; Si27 7.77 9.65 13.72; Si31 7.79 13.42 13.78; H159 8.15 9.24 16.69; H160 8.15 10.04 16.69", "the path's end": "Si11 8.42 7.73 14.92; Si12 10.82 7.69 14.99; Si15 8.43 11.55 14.94; Si16 10.82 11.54 14.99; Si23 7.76 5.85 13.75; Si27 7.76 9.64 13.79; Si31 7.79 13.44 13.74; H159 8.21 9.27 17.61; H160 8.21 10.01 17.56"}, "run_times": ["relaxations with the learned potential PET-MAD and D3(BJ) (160 atoms): 40 s on 8 vCPUs (AMD EPYC).", "search for the step's paths with the learned potential PET-MAD and D3(BJ) (160 atoms): 672 s on 16 vCPUs (Intel Xeon).", "r²SCAN+rVV10 relaxation in our DFT code, with the learned potential PET-MAD choosing the steps, 5 runs (158 to 160 atoms): 70 to 263 s each on 16 vCPUs (AMD EPYC).", "r²SCAN+rVV10 single point in our DFT code, with a search for lower electronic states, 9 runs (158 to 160 atoms): 154 to 433 s each on 16 vCPUs (AMD EPYC, Intel Xeon).", "r²SCAN+rVV10 search for saddles and their ends in our DFT code, with the learned potential PET-MAD choosing the steps (160 atoms): 1,334 s on 16 vCPUs (AMD EPYC).", "r²SCAN+rVV10 relaxation of a molecule in our DFT code, with the learned potential PET-MAD choosing the steps (2 atoms): 19 s on 8 vCPUs (AMD EPYC).", "r²SCAN+rVV10 single point of a molecule in our DFT code, with a search for lower electronic states (2 atoms): 20 s on 8 vCPUs (AMD EPYC).", "rev-vdW-DF2 single point of a molecule in our DFT code, with a search for lower electronic states (2 atoms): 33 s on 8 vCPUs (Intel Xeon).", "RPBE single point of a molecule in our DFT code, with a search for lower electronic states (2 atoms): 20 s on 8 vCPUs (Intel Xeon).", "HSE06-D3(BJ) single point of a molecule in our DFT code, with a search for lower electronic states (2 atoms): 23 s on 8 vCPUs (Intel Xeon).", "ωB97M-V single point of a molecule in our DFT code, with a search for lower electronic states (2 atoms): 59 s on 8 vCPUs (Intel Xeon).", "rev-vdW-DF2 single point in our DFT code, with a search for lower electronic states (160 atoms): 111 s on 16 vCPUs (AMD EPYC).", "RPBE single point in our DFT code, with a search for lower electronic states (160 atoms): 79 s on 16 vCPUs (AMD EPYC).", "HSE06-D3(BJ) single point in our DFT code, with a search for lower electronic states (160 atoms): 20 s on one H200.", "ωB97M-V single point in our DFT code, with a search for lower electronic states (160 atoms): 65 s on one H200.", "rev-vdW-DF2 single points on 3 structures in our DFT code, with a search for lower electronic states (160 atoms): 656 s on 16 vCPUs (AMD EPYC).", "RPBE single points on 3 structures in our DFT code, with a search for lower electronic states (160 atoms): 632 s on 16 vCPUs (AMD EPYC).", "HSE06-D3(BJ) single points on 3 structures in our DFT code, with a search for lower electronic states (160 atoms): 69 s on one H200.", "ωB97M-V single points on 3 structures in our DFT code, with a search for lower electronic states (160 atoms): 327 s on one H200.", "r²SCAN+rVV10 force constants by finite differences in our DFT code, 4 runs (158 to 160 atoms): 1,337 to 4,443 s each on 16 vCPUs (Intel Xeon).", "r²SCAN+rVV10 force constants by finite differences in our DFT code (2 atoms): 71 s on 8 vCPUs (Intel Xeon)."]}